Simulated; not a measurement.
{"formula": "ScZrPd4Ga2", "space_group": "P-6m2", "property": "orbital make-up of the electronic states", "method": {"name": "r²SCAN, with Löwdin's projections of the states", "program": "our DFT code", "known_error": "In our tests on 61 crystals, our DFT code and VASP agreed within 0.05 eV on a centre and 1 point on a share nine times in ten, but another choice of orbitals often changes a share by 10 to 60% of itself, and typically moves a centre by 0.1 eV, or by 0.3 for an early metal's d and 0.7 for a metal's p."}, "notes": ["Our DFT code projects the states on free atoms' orbitals, made orthogonal by Löwdin's method, and our own script averages over energy, so counts and shares are approximate.", "A shell's centre is the mean energy of the middle 80% of its filled states, over all its element's atoms, and its marks are the means around their 10% and 90% points. Its count includes its share of the bonds, so a formally empty shell has one too.", "Energies are from the Fermi level, and states are counted down to −12 eV, or −17 for Sc 3d, Zr 4d, Ga 4s and Ga 4p. A shell may have gaps between its marks, so its centre is a mean and needn't be a level. Weight in a distant band can pull a mark far out, and the centre too.", "Densities of states are of both spins, and are converged to about 5%, except beside narrow peaks and in dips. Those at the Fermi level are averaged over about 0.1 eV, so beside a steep edge they take in its tail.", "The rest of the states lies in shells that aren't named, such as most elements' outer s, or in no orbital, as between the atoms. Most metals' empty p shells aren't projected on, so their neighbours' counts and shares take in part of that weight.", "The d shell of Sc is wide enough to take in part of the neighbours' states, so its weight in the filled states and at the Fermi level can be too high."], "values": {"filled_shells": {"Sc 3d": {"electrons_per_atom": 1.6, "centre_eV": -2.21, "lower_mark_eV": -5.4, "upper_mark_eV": -0.2}, "Zr 4d": {"electrons_per_atom": 2.8, "centre_eV": -2.51, "lower_mark_eV": -5.5, "upper_mark_eV": -0.3}, "Pd 4d": {"electrons_per_atom": 9.2, "centre_eV": -3.65, "lower_mark_eV": -5.0, "upper_mark_eV": -2.2}, "Ga 4s": {"electrons_per_atom": 1.2, "centre_eV": -6.8, "lower_mark_eV": -8.4, "upper_mark_eV": -1.7}, "Ga 4p": {"electrons_per_atom": 2.3, "centre_eV": -3.05, "lower_mark_eV": -5.5, "upper_mark_eV": -0.3}}, "states_at_the_fermi_level_per_eV_per_atom": 0.63, "mean_states_per_eV_per_atom_in_ranges_from_the_fermi_level": {"−1.5 to 0 eV": 0.47, "−0.3 to 0 eV": 0.59, "0 to 0.3 eV": 0.6, "0 to 1.5 eV": 0.51}, "shares_at_the_fermi_level_percent": {"Ga 4p": 35, "Zr 4d": 20, "Sc 3d": 16, "Pd 4d": 14, "Ga 4s": 1, "the rest": 14}, "states_at_the_fermi_level_per_eV_per_atom_of_its_element": {"Sc 3d": 0.79, "Zr 4d": 1.04, "Pd 4d": 0.17, "Ga 4s": 0.031, "Ga 4p": 0.88}}, "structure": {"cell": {"a": 4.283, "c": 8.567}, "sites": [["Sc", "1a", 0, 0, 0], ["Zr", "1d", "1/3", "2/3", 0.5], ["Pd", "2g", 0, 0, 0.3376], ["Pd", "2h", "1/3", "2/3", 0.1654], ["Ga", "2i", "2/3", "1/3", 0.2456]], "relaxed_in": "r²SCAN", "starting_structure": "a calculated one from the Open Quantum Materials Database"}, "ground_state": {"method": "r²SCAN", "program": "our DFT code", "energy_above_hull_meV_per_atom": 23, "magnetic_order": "none"}, "notes_on_the_results": {"notes": ["Within 1.5 eV of the Fermi level the density of states, per eV and atom and averaged over about 0.1 eV, is highest (0.79) at +0.85 eV. It stays above half of that from +0.68 to +1.33 eV. Within 1.5 eV of the Fermi level it is lowest (0.25) at +0.50 eV."]}, "run_times": {"this_property": ["Our DFT code, r²SCAN single point with density of states (8 atoms, 400 k-points, 2,592-point k-mesh for the density of states): 85 s on 4 vCPUs (AMD EPYC)."]}}